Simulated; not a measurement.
{"formula": "KTlSe3", "space_group": "Cmc2_1", "property": "band gap", "method": {"name": "HSE06, without phonons or spin–orbit coupling, but for the values that name the coupling", "program": "dft", "known_error": "In our tests on 56 compounds of Tl, Pb or Bi, HSE06 without spin–orbit coupling missed the measured gap by 0.5 eV on average, and was usually too wide."}, "notes": ["HSE06's band edges were sought on its k-mesh, at points where the ground state's bands lie at or near their edges, and where its own levels pointed to a narrower gap. So a place that symmetry doesn't fix is usually taken from those bands, and is only rough.", "The change that spin–orbit coupling makes to the gap is from HSE06 made self-consistent with it.", "In our tests on 16 gaps under 4 eV, HSE06 with the coupling was 0.2 eV narrower than measured on average, and it can be 1 eV narrower in an ionic crystal.", "Coordinates of k are in the reciprocal axes of the conventional cell."], "values": {"band_gap_eV": 0.99, "gap_type": "indirect", "valence_top_at": "near k = (0, 1, 0.38)", "conduction_bottom_at": "near k = (0, 0.38, 0)", "least_direct_gap_eV": 1.03, "least_direct_gap_at": "near k = (0, 0.45, 0)", "band_gap_with_spin_orbit_eV": 0.82, "gap_type_with_spin_orbit": "indirect, but nearly direct", "least_direct_gap_with_spin_orbit_eV": 0.84}, "structure": {"cell": {"a": 7.554, "b": 10.294, "c": 7.491}, "sites": [["K", "4a", 0, 0.0964, 0], ["Tl", "4a", 0, 0.4228, 0.1972], ["Se", "4a", 0, 0.217, 0.5644], ["Se", "8b", 0.2438, 0.1598, 0.3741]], "relaxed_in": "r²SCAN+rVV10", "starting_structure": "a calculated one, made by putting other elements into a structure from the Materials Project or the Crystallography Open Database and relaxing it with the learned potential PET-OMat"}, "ground_state": {"method": "r²SCAN+rVV10", "program": "dft", "energy_above_hull_meV_per_atom": 22, "band_gap_eV": 0.56, "band_gap_with_spin_orbit_eV": 0.43, "magnetic_order": "none"}, "notes_on_the_results": {"notes": ["The coupling changes the ground state's gap by at most a third, and on average narrows its direct gaps by under a third of the least one, so the bands are taken not to be inverted by it."]}, "run_times": {"this_property": ["HSE06 single point with band energies, 3 runs (10 atoms): from 28 s (3×3×3 k-mesh, bands at 6 k-points) to 41 s (64 k-points, bands at 3 k-points) on 16 vCPUs (Intel Xeon), summing to 99 s.", "HSE06+SOC single point with band energies (10 atoms, 36 k-points, bands at 5 k-points): 4.9 min on 32 vCPUs (Intel Xeon).", "Together these used 3.1 vCPU-hours."]}}